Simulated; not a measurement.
{"formula": "CsPbCl3", "space_group": "Pm-3m", "property": "relaxed structure and ground state", "method": {"name": "RPBE", "program": "dft", "in_general": "The crystal is relaxed with density functional theory in a plane-wave PAW code, using RPBE, a GGA functional, with spin. DFT starts from a learned potential's guess (PET-MAD or PET-OMat) where that lies near the starting structure, and from the starting structure too where the guess goes far. A few collinear magnetic orders are tried wherever a moment survives, and the relaxation keeps the starting symmetry unless such an order lowers it. All this is at 0 K, for perfectly ordered crystals, without zero-point energy, spin–orbit coupling, a Hubbard U or long-range dispersion forces.", "caveats": ["Spin–orbit coupling, which is left out, may narrow this gap. In our tests on 186 insulators with lead, pooled over methods from PBE and r²SCAN to hybrids and G₀W₀, it took 0.3 eV off the gap in the median, and up to 1.4."]}, "structure": {"cell": {"a": 5.859}, "sites": [["Cs", "1a", 0, 0, 0], ["Pb", "1b", 0.5, 0.5, 0.5], ["Cl", "3c", 0, 0.5, 0.5]], "relaxed_in": "RPBE", "starting_structure": "a calculated one from the Materials Project", "before_relaxation": {"space_group": "Pm-3m", "cell": {"a": 5.68}, "sites": [["Cs", "1a", 0, 0, 0], ["Pb", "1b", 0.5, 0.5, 0.5], ["Cl", "3c", 0, 0.5, 0.5]]}}, "values": {"volume_Å3_per_atom": 40.22, "density_g_per_cm3": 3.69, "formation_energy_eV_per_atom": -1.54, "band_gap_eV": 2.54, "least_direct_gap_eV": 2.54, "magnetic_order": "none"}, "notes_on_the_results": {"notes": ["Relaxed CsPbCl₃: space group Pm-3m, 5 atoms in the primitive cell, 40.22 Å³ per atom, 3.69 g/cm³", "Neighbours: Cs has 12 Cl at 4.14 Å [CsCl₁₂ cuboctahedron]. Pb has 6 Cl at 2.93 Å [PbCl₆ octahedron]. Cl has 2 Pb at 2.93 Å (180° apart) and 4 Cs at 4.14 Å.", "Formation energy: −1.540 eV per atom, from bcc Cs (space group Im-3m), fcc Pb (space group Fm-3m) and Cl₂ molecules.", "Magnetism: no moments survive from a start with parallel spins.", "Band gap (RPBE): 2.54 eV, direct, at R. Spin–orbit coupling, which is left out, may narrow this gap. In our tests on 186 insulators with lead, pooled over methods from PBE and r²SCAN to hybrids and G₀W₀, it took 0.3 eV off the gap in the median, and up to 1.4."]}, "run_times": {"this_calculation": ["RPBE single point (5 atoms, 54 k-points, spin-polarised): 2 s on 4 vCPUs (AMD EPYC).", "RPBE relaxation, 2 runs (5 atoms): 4 s (256 k-points, 3 steps) and 7 s (54 k-points, 6 steps) on 4 vCPUs (AMD EPYC).", "RPBE single point with band energies, 2 runs (5 atoms, 54 k-points): 2 s (bands at 2 k-points) and 5 s (bands at 19 k-points) on 4 vCPUs.", "Together these used 80 vCPU-seconds."]}}